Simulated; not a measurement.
{"title": "Au dissolved in Ta₂N", "series": ["Au in conducting nitrides, between the sites", "Au in conducting nitrides, on a metal's site", "Au in conducting nitrides, on a non-metal's site", "Guests in Ta₂N, between the sites", "Guests in Ta₂N, on the N site", "Guests in Ta₂N, on the Ta site"], "method": "Plane-wave PAW DFT in our DFT code, in a neutral periodic cell of the ideal crystal, of fixed size, at 0 K, with no zero-point energy or spin–orbit coupling. The learned potential PET-OMat-S 1.0 proposed starting structures, and gives none of the values. r²SCAN relaxed them with quicker settings: a 2×2×2 k-mesh, a smearing of 0.2 eV, coarser grids, larger cores for a host's late metals, and plane waves that fade out around 390 eV. r²SCAN's energies are single points at those structures, on a 6×6×6 mesh (interpolated from a coarser one) with that cutoff at 510 eV and a search for lower electronic and magnetic states, and are extrapolated from a smearing of 0.1 eV to none. PBEsol, RPBE and optB86b-vdW gave single points on the coarse mesh, with spin only where r²SCAN has moments and with those structures stretched to each one's own lattice, and take r²SCAN's correction for the mesh. Tantalum has 13 valence electrons.", "definitions": "A solution energy is that of putting one guest atom in the crystal, and is positive where that costs energy. The guest comes from face-centred cubic Au. A removed host atom goes to a reservoir at either of two limits. Each is where the host meets that pure element (body-centred cubic Ta; N₂ gas) or, if that comes first, where the other element's vacancies cost nothing. Each method has its own limits, which are named as in r²SCAN. These are outer bounds, which ignore antisites, the host's other compounds and any that the guest would form. A relaxation volume is by how much the defect would swell the crystal at a fixed shape (which the bulk modulus also assumes), from the cell's pressure. The strain energy is roughly what that swelling would take off the solution energy, and hasn't been taken off. A route's highest saddle includes the making of any vacancy, and so is its activation energy in equilibrium, along its easiest direction. Routes and sites that aren't listed aren't compared, and may be lower.", "known_errors": "These solution energies haven't been checked against measurements. Interstitials' barriers in compounds haven't been checked against measurements. In compounds, activation energies were on average 51% off the measured ones, and 9 of 10 were too high. That misses our mark for the values. In tests, a final mesh 1.6 times as dense moved 9 solution energies by 0.03 eV on average (0.9% of their size, and 0.06 eV at most). Cells of twice the size moved 15 solution energies by 0.05 eV on average (1.4% of their size, and 0.19 eV at most). VASP in our DFT code's place moved 9 solution energies by 0.01 eV on average (0.3% of their size, and 0.03 eV at most).", "host": {"name": "Ta₂N", "structure": "ε-Fe₂N type, a hexagonal metal with half its octahedral holes filled", "space_group": "P-31m (162)", "r²SCAN lattice constants, Å": [5.29, 5.29, 4.931], "r²SCAN bulk modulus, GPa": 298, "supercell": "108 sites, at least 11.67 Å from their images", "formation energy, eV per atom": {"r²SCAN": -1.03, "PBEsol": -1.06, "RPBE": -0.78, "optB86b-vdW": -1.03}, "r²SCAN mean Bader charges, e": {"Ta": 0.93, "N": -1.86}, "r²SCAN chemical potentials, in eV from the pure elements'": {"Ta-rich": {"Ta": 0.0, "N": -3.09}, "N-rich": {"Ta": -1.54, "N": 0.0}}}, "sites": {"on the Ta site": {"solution energy, eV": {"against pure Ta": {"r²SCAN": 3.44, "PBEsol": 3.41, "RPBE": 3.2, "optB86b-vdW": 3.32}, "Ta-rich": {"r²SCAN": 3.44, "PBEsol": 3.41, "RPBE": 3.2, "optB86b-vdW": 3.32}, "N-rich": {"r²SCAN": 1.9, "PBEsol": 1.82, "RPBE": 2.03, "optB86b-vdW": 1.78}}, "agreement": "r²SCAN, PBEsol, RPBE and optB86b-vdW put its value against pure Ta from 3.20 to 3.44 eV, a spread of 7% of r²SCAN's value.", "in r²SCAN": {"guest's nearest atoms' distances, Å": {"N": [2.41, 2.49, 2.49], "Ta": [2.71, 2.8, 2.8, 2.84, 2.84, 3.06, 3.06]}, "guest's Bader charge, e": -0.75, "guest's Bader volume, Å³": 19.1, "guest's moment, μB": 0.0, "relaxation volume, Å³": 3.9, "those distances in the perfect crystal, Å": {"N": [2.14, 2.16, 2.16]}, "guest's distance from the site, Å": 0.48, "largest move of a host atom, Å": 0.23, "strain energy of the fixed cell, eV": 0.01, "atoms around the guest (x y z from it, Å)": "N 2.21 0.00 0.96; N -0.66 -1.64 -1.75; N -0.66 1.64 -1.75; Ta -1.63 0.00 2.16; Ta 1.18 -1.52 2.04; Ta 1.18 1.52 2.04; Ta -2.35 -1.54 -0.43; Ta -2.35 1.54 -0.43; Ta 0.24 -3.03 -0.41; Ta 0.24 3.03 -0.41; Ta -1.52 0.00 -2.84; Ta 2.89 -1.50 -0.37; Ta 2.89 1.50 -0.37; N -3.23 0.00 0.80; Ta 1.09 -1.54 -2.92; Ta 1.09 1.54 -2.92"}}, "on the N site": {"solution energy, eV": {"against pure N": {"r²SCAN": 8.87, "PBEsol": 9.09, "RPBE": 8.0, "optB86b-vdW": 8.88}, "Ta-rich": {"r²SCAN": 5.78, "PBEsol": 5.92, "RPBE": 5.65, "optB86b-vdW": 5.78}, "N-rich": {"r²SCAN": 8.87, "PBEsol": 9.09, "RPBE": 8.0, "optB86b-vdW": 8.88}}, "agreement": "r²SCAN, PBEsol, RPBE and optB86b-vdW put its value against pure N from 8.00 to 9.09 eV, a spread of 12% of r²SCAN's value.", "in r²SCAN": {"guest's nearest atoms' distances, Å": {"Ta": [2.51, 2.51, 2.51, 2.51, 2.51, 2.51], "N": [3.16, 3.16, 3.16]}, "guest's Bader charge, e": -1.78, "guest's Bader volume, Å³": 21.6, "guest's moment, μB": 0.0, "relaxation volume, Å³": 23.6, "those distances in the perfect crystal, Å": {"Ta": [2.16, 2.16, 2.16, 2.16, 2.16, 2.16]}, "guest's distance from the site, Å": 0.0, "largest move of a host atom, Å": 0.4, "strain energy of the fixed cell, eV": 0.36, "atoms around the guest (x y z from it, Å)": "Ta 2.04 -0.20 -1.45; Ta -1.20 -1.66 -1.45; Ta -2.04 -0.20 1.45; Ta 1.20 -1.66 1.45; Ta -0.84 1.87 -1.45; Ta 0.84 1.87 1.45; N -2.73 -1.58 0.00; N 2.73 -1.58 0.00; N 0.00 3.16 0.00", "each Wyckoff site's energy over the lowest, with the quicker settings, eV": [["1a", 0.46], ["2d", 0.0]]}}, "added, as an interstitial": {"solution energy, eV": {"r²SCAN": 7.32, "PBEsol": 7.26, "RPBE": 7.11, "optB86b-vdW": 7.08}, "agreement": "r²SCAN, PBEsol, RPBE and optB86b-vdW put it from 7.08 to 7.32 eV, a spread of 3% of r²SCAN's value.", "in r²SCAN": {"form": "The guest lies off the sites, 0.79 Å from the nearest. Empty or shared sites: N (0.8 Å from the guest), Ta (1.5 Å from the guest). An atom of Ta (2.4 Å from the guest) lies off the sites, 2.14 Å from an atom of N. An atom of N (2.9 Å from the guest) lies off the sites, 2.14 Å from an atom of Ta.", "guest's nearest atoms' distances, Å": {"Ta": [2.36, 2.43, 2.5, 2.61, 2.65, 2.87, 2.97], "N": [2.93, 2.94, 3.02]}, "guest's Bader charge, e": -1.56, "guest's Bader volume, Å³": 20.0, "guest's moment, μB": 0.0, "relaxation volume, Å³": 23.3, "atoms around the guest (x y z from it, Å)": "Ta -1.84 0.81 1.24; Ta 1.82 -1.45 0.70; Ta -0.20 -1.55 -1.96; Ta -0.40 1.95 -1.69; Ta 1.58 1.94 0.88; Ta 2.32 0.36 -1.65; N 0.56 0.34 -2.85; N 0.61 -2.84 -0.46; Ta -1.19 -2.62 0.75; N -2.20 2.01 -0.50; N -2.14 -1.14 2.05; Ta -0.31 -1.14 3.16; Ta -2.96 0.36 -1.71", "strain energy of the fixed cell, eV": 0.35}}}, "compared": {"Ta-rich": {"lowest of these sites": {"r²SCAN": "Ta site", "PBEsol": "Ta site", "RPBE": "Ta site", "optB86b-vdW": "Ta site"}, "each route's highest saddle over the guest on its lowest site, eV": {"as an interstitial": {"r²SCAN": 5.43, "PBEsol": 5.32, "RPBE": 5.34, "optB86b-vdW": 5.15}, "by Ta vacancies": {"r²SCAN": 5.95, "PBEsol": 6.19, "RPBE": 5.47, "optB86b-vdW": 5.98}}, "lowest of these routes": {"r²SCAN": "as an interstitial", "PBEsol": "as an interstitial", "RPBE": "as an interstitial", "optB86b-vdW": "as an interstitial"}}, "N-rich": {"lowest of these sites": {"r²SCAN": "Ta site", "PBEsol": "Ta site", "RPBE": "Ta site", "optB86b-vdW": "Ta site"}, "each route's highest saddle over the guest on its lowest site, eV": {"as an interstitial": {"r²SCAN": 6.97, "PBEsol": 6.9, "RPBE": 6.51, "optB86b-vdW": 6.7}, "by Ta vacancies": {"r²SCAN": 4.41, "PBEsol": 4.6, "RPBE": 4.29, "optB86b-vdW": 4.43}}, "lowest of these routes": {"r²SCAN": "by Ta vacancies", "PBEsol": "by Ta vacancies", "RPBE": "by Ta vacancies", "optB86b-vdW": "by Ta vacancies"}}}, "run_times": ["r²SCAN relaxation of the perfect supercell, in our DFT code (108 atoms): 62 s on 16 vCPUs (AMD EPYC).", "r²SCAN single points at the full cutoff, on the fine mesh with a search for lower electronic states, and on the coarse mesh, in our DFT code, 8 runs (108 to 109 atoms): 356 to 949 s each on 32 vCPUs (AMD EPYC, AMD EPYC 9755, Intel Xeon).", "single points in PBEsol, RPBE, optB86b-vdW, in our DFT code, 4 runs (108 to 109 atoms): 112 to 1,084 s each on 8 vCPUs (AMD EPYC, Intel Xeon).", "relaxations of a reference crystal or molecule in each functional, in our DFT code, 8 runs (1 to 9 atoms): 5 to 60 s each on 8 vCPUs (AMD EPYC, Intel Xeon).", "a search for single sites' forms with the learned potential PET-OMat-S 1.0, which only proposes structures, 2 runs (108 atoms): 49 to 167 s each on 4 vCPUs (Intel Xeon).", "r²SCAN relaxations of one site, in our DFT code, 2 runs (108 atoms): 68 to 405 s each on 8 vCPUs (AMD EPYC).", "a search for forms and paths with the learned potential PET-OMat-S 1.0, which only proposes structures (109 atoms): 937 s on 8 vCPUs (Intel Xeon).", "a stretch of the search for the lowest path, which is many r²SCAN relaxations and elastic bands, in our DFT code, 3 runs (109 atoms): 889 to 2,927 s each on 16 vCPUs (AMD EPYC, Intel Xeon)."]}